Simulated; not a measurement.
{"formula": "GaMo4S8", "space_group": "F-43m", "property": "vacancy", "of": {"defect": "S vacancy", "site": ["S", "16e", 0.135, 0.135, 0.135], "charge": 0}, "method": {"name": "r²SCAN supercell, relaxed in a fixed cell", "program": "dft", "known_error": "In 25 pure metals the vacancy's energy was 0.3 eV from the measured one on average and up to 1.1 eV off, and five vacancies other than O's in compounds with a gap were 0.2 to 1.1 eV too low; no alloy or metallic compound was checked, and of magnetic compounds only two oxides, whose O vacancies were 0.3 and 0.9 eV too high."}, "notes": ["It is in a ferromagnetic supercell of 78 atoms that repeats every 12.0 Å.", "In the compound the chemical potential of S is at most its element's, and wherever it is lower, the vacancy costs less by as much.", "Only the neutral defect was calculated, though in a crystal with a gap a charged one may cost less.", "An element's sites are numbered in the order in which the structure lists them.", "The remaining notes are on the crystal's structure and ground state.", "r²SCAN can choose the wrong magnetic order, or give one to a crystal that really has none."], "caution": "The crystal's structure or ground state is in some doubt; see the notes after the results.", "structure": {"cell": {"a": 9.79}, "sites": [["Ga", "4a", 0, 0, 0], ["Mo", "16e", 0.3984, 0.3984, 0.3984], ["S", "16e", 0.135, 0.135, 0.135], ["S", "16e", 0.6331, 0.6331, 0.6331]], "relaxed_in": "r²SCAN", "starting_structure": "a measured one from the Crystallography Open Database"}, "values": {"formation_energy_with_its_atom_put_in_its_element_eV": 3.37, "the_same_with_no_atom_moved_eV": 3.77, "element_as": "orthorhombic S₈ (space group Fddd)", "change_of_net_moment_muB": 0.0}, "ground_state": {"method": "r²SCAN", "program": "dft", "energy_above_hull_meV_per_atom": 0, "magnetic_order": "ferromagnetic", "kind_of_order_is_decided_in_this_method": false}, "notes_on_the_results": {"notes": ["Of the sites that DFT relaxed, the cheapest is S1.", "Relaxing moves the nearest atoms: 1 Ga by 0.53 Å inwards; 3 Mo by 0.01 Å outwards on average.", "The crystal's gap in r²SCAN is 0.21 eV, and the vacancy leaves no level deep in it, and no free electrons or holes. Its filled levels lie in the valence band or near it, so any electrons that it frees lie that low, which doesn't rule out a deep donor.", "The vacancy is set against the supercell relaxed without it, which lies 0.10 eV under the undistorted crystal. A learned potential (PET-OMat) gave DFT its first guesses, and found no other low minimum by pushing the atoms around this vacancy. From the undistorted crystal, DFT reached the same energy. Also relaxed: another S1 from its first guess, 0.03 eV higher (its largest move is Ga's 0.49 Å); another S1 from the undistorted crystal, 0.06 eV higher (its largest move is Ga's 0.48 Å); S2, 0.55 eV higher (its largest move is Mo's 0.10 Å); another S2, 0.58 eV higher.", "The remaining notes are on the crystal's structure and ground state.", "The magnetic order is undecided, since the lowest states are too close to rank with confidence.", "A distortion to a lower symmetry strains the crystal by up to 0.8% and shifts atoms by up to 0.04 Å, which is averaged out in the structure that is given.", "In r²SCAN, a gap as narrow as this crystal's is often half the real one, or less."]}, "run_times": {"this_property": ["The learned potential PET-OMat, relaxations of a supercell with a vacancy (77 atoms, 4 defect positions): 47 s on 16 vCPUs (Intel Xeon).", "r²SCAN relaxation in a fixed cell, 7 runs (8 k-points, spin-polarised): from 2.0 min (78 atoms, 8 steps) to 4.8 min (77 atoms, 12 steps) on 16 vCPUs (AMD EPYC), summing to 21 min.", "r²SCAN single point, 9 runs (spin-polarised): from 17 s (13 atoms, 6×6×6 k-mesh) to 3.0 min (77 atoms, 36 k-points) on 16 vCPUs, summing to 14 min.", "r²SCAN single point (13 atoms, 48 k-points, spin-polarised): 17 s on 4 vCPUs (AMD EPYC).", "Together these used 9.8 vCPU-hours.", "Its runs, timed or not, include those on the perfect crystal, but not any shared ones behind its element's energy."]}}